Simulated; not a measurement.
{"formula": "CsCdBr3", "space_group": "P6_3/mmc", "property": "Seebeck coefficient against doping and temperature", "of": {"carriers": "holes"}, "method": {"name": "Boltzmann equation at a constant relaxation time, on HSE06's bands with spin–orbit coupling, as our own script fitted them to its levels and r²SCAN's", "program": "The DFT code and BoltzTraP2 26.3.1", "known_error": "In our only tests with gaps over 1 eV in r²SCAN, on three oxides and TiCoSb, whose gaps reach 2.2 eV, it fell short of all 14 measured coefficients, typically by a third."}, "notes": ["BoltzTraP2 interpolated the bands from 50 k-points that symmetry leaves distinct, and misses further points near the edges by about 4 meV.", "Each mass is that of one parabolic band with as many holes and the same conductivity or Seebeck coefficient.", "The values without an axis are for grains of all orientations side by side.", "While one sign of carrier conducts, the coefficient depends on how the relaxation time changes with energy, and not on its length. The second set of values has scattering in proportion to the density of states, which in doped crystals missed measurements by more, nearly always falling short, and sometimes had the wrong sign.", "The highest power factor is sought among the dopings of 10¹⁷ to 10²¹ per cm³ that give the coefficient the carriers' own sign, and leave the Fermi level within 0.5 eV of the gap.", "Doping only moves the Fermi level in the static crystal's bands, which is crude at 10²¹ per cm³. Phonon drag and polarons are left out, and whether the crystal can be so doped or so heated isn't calculated.", "The remaining notes are on the crystal's structure and ground state.", "The gap of a halide in r²SCAN+rVV10 is typically 25 to 35% too narrow, by our tests."], "structure": {"cell": {"a": 7.637, "c": 6.656}, "sites": [["Cs", "2c", "1/3", "2/3", 0.25], ["Cd", "2a", 0, 0, 0], ["Br", "6h", 0.8321, 0.6642, 0.25]], "relaxed_in": "r²SCAN+rVV10", "starting_structure": "a measured one from the Crystallography Open Database"}, "values": {"net_doping_per_cm3": [1e+18, 1e+19, 1e+20, 1e+21], "seebeck_coefficient_microvolt_per_K": {"300 K": [540, 347, 193, 86], "600 K": [690, 493, 302, 128], "900 K": [743, 545, 348, 158]}, "seebeck_coefficient_with_scattering_by_density_of_states_microvolt_per_K": {"300 K": [437, 243, 78, 58], "600 K": [572, 375, 191, 74], "900 K": [651, 453, 261, 99]}, "seebeck_coefficient_by_axis_microvolt_per_K": {"a": {"300 K": [534, 341, 188, 85], "600 K": [687, 490, 300, 127], "900 K": [742, 544, 348, 159]}, "c": {"300 K": [568, 374, 212, 88], "600 K": [703, 505, 312, 130], "900 K": [745, 547, 350, 154]}}, "conductivity_over_relaxation_time_1e18_per_ohm_m_s": {"300 K": [0.021, 0.21, 1.8, 16], "600 K": [0.016, 0.16, 1.6, 14], "900 K": [0.013, 0.13, 1.3, 12]}, "conductivity_over_relaxation_time_by_axis_1e18_per_ohm_m_s": {"a": {"300 K": [0.026, 0.26, 2.2, 19], "600 K": [0.02, 0.19, 1.9, 16], "900 K": [0.016, 0.16, 1.6, 14]}, "c": {"300 K": [0.011, 0.11, 1.1, 11], "600 K": [0.01, 0.1, 1.0, 9.3], "900 K": [0.0086, 0.086, 0.85, 7.6]}}, "fermi_level_below_the_valence_band_top_eV": {"300 K": [-0.09, -0.03, 0.04, 0.16], "600 K": [-0.26, -0.15, -0.02, 0.14], "900 K": [-0.47, -0.29, -0.11, 0.1]}, "conductivity_mass_in_electron_masses": {"300 K": [1.3, 1.4, 1.5, 1.8], "600 K": [1.7, 1.7, 1.8, 2.0], "900 K": [2.1, 2.1, 2.1, 2.4]}, "seebeck_mass_in_electron_masses": {"300 K": [1.4, 1.5, 1.9, 3.0], "600 K": [2.3, 2.3, 2.4, 2.4], "900 K": [2.3, 2.3, 2.3, 2.2]}, "highest_power_factor_over_relaxation_time_1e10_W_per_m_K2_s": {"300 K": 14, "600 K": 25, "900 K": 30}, "doping_at_that_power_factor_per_cm3": {"300 K": 6e+20, "600 K": 6e+20, "900 K": 7e+20}, "seebeck_coefficient_at_that_power_factor_microvolt_per_K": {"300 K": 116, "600 K": 163, "900 K": 183}, "gap_of_these_bands_eV": 3.98}, "ground_state": {"method": "r²SCAN+rVV10", "program": "dft", "energy_above_hull_meV_per_atom": 0, "magnetic_order": "none"}, "notes_on_the_results": {"notes": ["The bands are r²SCAN's, corrected by a fit to HSE06's own levels at 36 k-points. Near the edges the fit misses a point that is left out of it by about 4 meV, on average.", "The bands have a gap of 3.98 eV, against a gap of 3.46 eV in r²SCAN with spin–orbit coupling.", "Within 0.3 eV of their top, the valence bands have maxima at Γ (one valley), at Γ (one valley, 0.24 eV lower) and at A (one valley, 0.25 eV lower). Valleys with a barrier of under 15 meV between them count as one.", "The remaining notes are on the crystal's structure and ground state.", "The crystal's relaxation began in space group P6_3mc with 10 atoms in the primitive cell, and ended within 0.03 Å of the higher symmetry of space group P6_3/mmc."]}, "run_times": {"this_property": ["r²SCAN single point, 2 runs (10 atoms): 8 s (36 k-points) and 14 s (150 k-points) on 4 vCPUs (AMD EPYC).", "r²SCAN single point with band energies, 2 runs (10 atoms, 36 k-points): 10 s (bands at 8 k-points) and 17 s (bands at 40 k-points) on 4 vCPUs (AMD EPYC).", "r²SCAN+SOC single point with band energies, 4 runs (10 atoms, 36 k-points): from 9 s (bands at 6 k-points) to 35 s (bands at 52 k-points) on 16 vCPUs, summing to 68 s.", "Gaussian-process model of a hybrid's correction to the bands, 3 runs: 1 s each on 4 vCPUs (AMD EPYC), summing to 3 s.", "HSE06+SOC single point with band energies, 2 runs (10 atoms, 3×3×3 k-mesh, light settings): 7.8 min (bands at 12 k-points) and 12 min (bands at 18 k-points) on 16 vCPUs (Intel Xeon).", "BoltzTraP2, band interpolation and Boltzmann transport (10 atoms, 12 bands, 50 irreducible k-points): 5 s on 4 vCPUs (AMD EPYC).", "BoltzTraP2, band interpolation and search for valleys (10 atoms, 12 bands, 50 irreducible k-points): 2 s on 4 vCPUs (AMD EPYC).", "Together these used 5.5 vCPU-hours."]}}